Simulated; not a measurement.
{"step": "SiH2OC(CH3)(CHC(CH3)(O))* → acac* + SiH2*", "abbreviations": {"acac": "acetylacetonate, C5H7O2"}, "face": "CoSi₂(111)", "about": "Part of a network of reactions for the thermal atomic layer deposition of CoSi2 on itself. The slab was cut from the crystal at rev-vdW-DF2's lattice (a = 5.349 Å), and is 10.7 Å thick, with its lowest 50% of atoms held and Si outermost. In rev-vdW-DF2 it had the lowest surface energy of 18 endings of 9 low-index faces that aren't polar, each in its smallest cell, at chemical potentials midway between those of the film's equilibria with its two neighbouring solids. In rev-vdW-DF2's tests of this slab with Cl, CO and an adatom, a finer k-mesh than the energies' moved an energy of adsorption by up to 0.02 eV (1.6%), a wider cell (where the site was the same) by 0.01 eV (1.2%), and more held layers by 0.09 eV (7.5%), where the percentages are of those energies' mean size.", "method": "Plane-wave PAW DFT in our DFT code. rev-vdW-DF2 made the structures and vibrations, from starts that learned potentials proposed, and r²SCAN+rVV10, optB88-vdW and RPBE are single points on those structures. optB88-vdW is close kin to rev-vdW-DF2, so their agreement shows little, and RPBE has no dispersion, so it binds large fragments too weakly. A star marks what is adsorbed. Each fragment is alone in its cell on a clean face, where a film that grows is crowded and rough. Energies are electronic, with no zero-point energy unless they say so. The slab is Co36Si72, with its lowest 54 atoms held, in a cell of 1.12 nm² by 27.5 Å, with a dipole correction. Its k-mesh is 2×2 shifted for structures and 3×3 shifted for energies, which are extrapolated from a Gaussian smearing of 0.2 eV. Each energy had a search for lower electronic states. rev-vdW-DF2's also tested for a magnet, and the other methods have spin only where it found one. Wavenumbers are with the slab held still, so by the reduced mass the stretch of a bond to one of its atoms is too low, by up to about half where that atom is much the lighter. Reactants and products are each at their lowest found, and apart, from runs that aren't among those timed here. Atoms count as bonded within 1.22 times the sum of their covalent radii plus 0.1 Å, and hollows of different stacking aren't told apart.", "search": "The learned potential PET-MAD began 18 scans and 40 guesses with the bonds half made, and refined the lowest, which it also tried at 24 other places. Another learned potential climbed from 32 copies of the lowest tops. DFT tried 4 of the lowest paths, and a lower one may exist. Moves between sites and conformers are taken to be faster than the step. One calculator jumped between all these structures, which is the likely cause of any warning on its trajectory's energy.", "known_errors": ["Against 15 barriers of small molecules on Ru, Rh, Ir and NiAl, derived from measurements (three are those of functionals that match molecular beams, one of them RPBE), the mean absolute error was 0.41 eV (46% of the mean size) in rev-vdW-DF2, 0.50 (55%) in r²SCAN+rVV10, 0.35 (39%) in optB88-vdW and 0.16 (18%) in RPBE. On average rev-vdW-DF2 put the 7 from the gas 0.56 eV (77%) too low, the 5 splittings on the surface 0.29 eV (31%) too low and the 3 recombinations 0.28 eV (22%) too high. In rev-vdW-DF2, 29 differences between them of over 0.2 eV (0.87 on average) were 58% off, and 86% had the right sign. So rev-vdW-DF2 missed our pass mark (0.2 eV and 25%, with differences under 50% off and 85% right in sign). RPBE met it. Trends between faces are barely tested. No measured case had a halogen, a precursor or a large ligand, or was on Mo or a silicide.", "A random 162 steps were searched again on PET-MAD alone, about three times as hard and from another seed. In rev-vdW-DF2 its top was over 0.1 eV lower (about 14% of a typical barrier) in 24, and that much higher in 11. Only 10 of the lower ones were converged saddles that lead to the products, and those were at most 0.5 eV lower.", "As a test of the program alone, VASP made r²SCAN+rVV10 single points on the same structures for 1099 steps of smaller fragments without spin. Its barriers differed from our DFT code's by a mean 0.004 eV (0.6% of their mean size), and by at most 0.03."], "outcome": "The top is a saddle that was converged on DFT's forces, with a negative curvature along its mode. DFT relaxations from its two sides gave the structures before and after it. Those could stop at 0.05 eV/Å, so either may be a shelf and no true minimum.", "top_above_the_reactants_eV": {"rev-vdW-DF2": 0.85, "r²SCAN+rVV10": 1.02, "optB88-vdW": 0.74, "RPBE": 0.71, "range": "0.31 eV, 37% of their mean size (0.28 eV without RPBE)"}, "reaction_energy_eV": {"rev-vdW-DF2": 0.34, "r²SCAN+rVV10": 0.44, "optB88-vdW": 0.21, "RPBE": -0.14, "range": "0.58 eV, 205% of their mean size (0.23 eV without RPBE)", "signs": "differ, but only by RPBE's"}, "rates": {"about": "By transition-state theory, at kT/h over the highest in free energy of the top and the two sides, with no tunnelling, diffusion or count of equivalent paths. Where two fragments meet, a constant is per site, and is to be multiplied by both coverages. The adsorbate's atoms vibrate harmonically on a rigid slab, with imaginary modes and those under 50 cm⁻¹ raised to that, which understates the entropy of what is loosely bound.", "°C": [200, 300, 400], "forward": {"rev-vdW-DF2_zero_point_change_to_the_top_eV": -0.01, "rev-vdW-DF2_prefactor_over_the_top_at_300_°C_per_s": "3.2e+13", "log10_rate_constant_per_s": {"rev-vdW-DF2": [4.5, 6.1, 7.3], "r²SCAN+rVV10": [2.7, 4.6, 6.0], "optB88-vdW": [5.6, 7.0, 8.0], "RPBE": [5.9, 7.3, 8.3], "range": [3.2, 2.7, 2.3], "range_without_RPBE": [2.9, 2.4, 2.0]}}, "backward": {"rev-vdW-DF2_zero_point_change_to_the_top_eV": 0.02, "rev-vdW-DF2_prefactor_over_the_top_at_300_°C_per_s": "8.0e+10", "log10_rate_constant_per_s": {"rev-vdW-DF2": [5.4, 6.3, 7.0], "r²SCAN+rVV10": [4.7, 5.7, 6.5], "optB88-vdW": [5.1, 6.1, 6.7], "RPBE": [1.7, 3.3, 4.4], "range": [3.7, 3.0, 2.6], "range_without_RPBE": [0.7, 0.6, 0.5]}}}, "in_rev-vdW-DF2": {"apart": {"SiH2OC(CH3)(CHC(CH3)(O))*": "O to 1 Si; C to 1 Co; C to 1 Si; Si to 1 Co and 2 Si; H to 1 Si", "acac*": "O to 1 Si (×2)", "SiH2*": "Si to 1 Co and 2 Si"}, "along_the_path": {"before": {"eV_against_the_top_on_the_structures_mesh": -0.27, "parting_O14–Si15_Å": 1.8, "bonded": "C to 1 Co and 1 Si; O to 1 Si (×2); Si to 1 Co and 2 Si"}, "top": {"eV_against_the_top_on_the_structures_mesh": 0.0, "parting_O14–Si15_Å": 2.4, "bonded": "C to 1 Co and 1 Si; O to 1 Si (×2); Si to 1 Co and 2 Si"}, "after": {"eV_against_the_top_on_the_structures_mesh": -0.18, "parting_O14–Si15_Å": 3.08, "bonded": "C to 1 Co and 1 Si; O to 1 Si (×2); Si to 1 Co and 2 Si"}}, "at_the_top": {"bonds_to_the_slab_Å": {"C5–Co(s)": [2.26], "C5–Si(s)": [2.34], "O6–Si(s)": [1.66], "O14–Si(s)": [1.74], "Si15–Co(s)": [2.26], "Si15–Si(s)": [2.4, 2.81]}, "own_bonds_Å": {"C1–C5": 1.53, "C5–O6": 1.48, "C5–C7": 1.5, "C7–C9": 1.34, "C9–C10": 1.49, "C9–O14": 1.38, "Si15–H16": 1.5, "Si15–H17": 1.49}, "bader_charge_e": -1.45, "bader_charges_e": {"C1": 0.03, "C5": 0.21, "O6": -1.27, "C7": -0.02, "C9": 0.45, "C10": 0.04, "O14": -1.35, "Si15": 1.62}, "work_function_eV": {"clean": 5.15, "with_it": 4.62}, "d_band_centre_of_the_bonded_atoms_when_clean_eV": -1.26, "largest_move_of_a_slab_atom_Å": 0.33, "wavenumbers_cm-1": "113i 65 86 98 130 149 151 193 212 251 269 315 319 372 383 441 470 500 528 553 624 689 718 769 805 879 907 925 1000 1019 1020 1027 1134 1153 1278 1339 1360 1413 1414 1426 1430 1644 2117 2158 2904 2923 2967 2976 3027 3040 3048", "structure_Å": "C1 0.00 0.00 2.62; H2 -0.02 0.48 3.62; H3 0.99 0.20 2.18; H4 -0.14 -1.08 2.75; C5 -1.11 0.61 1.77; O6 -0.78 2.05 1.66; C7 -2.40 0.60 2.52; H8 -2.50 1.47 3.18; C9 -3.38 -0.32 2.59; C10 -4.57 -0.27 3.49; H11 -4.51 0.59 4.18; H12 -4.64 -1.20 4.08; H13 -5.49 -0.19 2.89; O14 -3.39 -1.41 1.76; Si15 -2.28 -3.53 1.61; H16 -3.03 -4.35 2.61; H17 -1.26 -2.72 2.34; Co(s) -0.99 -0.14 -0.36; Si(s) -0.87 2.13 0.01; Si(s) -2.92 -1.26 0.09; Co(s) -2.80 -3.41 -0.59; Si(s) -0.83 -4.62 0.03"}}, "run_times": ["a search for a fragment's poses with the learned potential PET-MAD (125 atoms): 1,289 s on 16 vCPUs (Intel Xeon).", "a search for a step's saddles with the learned potential PET-MAD (125 atoms): 3,305 s on 16 vCPUs (AMD EPYC).", "rev-vdW-DF2 search for a saddle and its ends in our DFT code, with the learned potential PET-MAD choosing the steps, 2 runs (125 atoms): 796 to 1,104 s each on 16 vCPUs (AMD EPYC).", "rev-vdW-DF2 relaxation of a slab in our DFT code (108 atoms): 32 s on 16 vCPUs (AMD EPYC).", "rev-vdW-DF2 single point on a slab in our DFT code, with a search for lower electronic states, 3 runs (108 to 125 atoms): 19 to 354 s each on 16 vCPUs (AMD EPYC).", "r²SCAN+rVV10 single point on a slab in our DFT code, with a search for lower electronic states, 2 runs (108 to 125 atoms): 115 to 185 s each on 16 vCPUs (AMD EPYC).", "optB88-vdW single point on a slab in our DFT code, with a search for lower electronic states, 2 runs (108 to 125 atoms): 45 to 88 s each on 16 vCPUs (AMD EPYC).", "RPBE single point on a slab in our DFT code, with a search for lower electronic states, 2 runs (108 to 125 atoms): 34 to 74 s each on 16 vCPUs (AMD EPYC).", "searches for saddles and their ends with a learned potential, and not DFT (125 atoms): 26 s on one shared H100.", "rev-vdW-DF2 force constants of an adsorbate by finite differences in our DFT code, 3 runs (125 atoms): 495 to 885 s each on 16 vCPUs (AMD EPYC)."]}